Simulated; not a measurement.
{"formula": "SrCa7Mn7TiO24", "space_group": "R3m", "property": "electric field gradients and quadrupole couplings", "method": {"name": "r²SCAN+U (U = 1.7 eV on Mn and 1.4 eV on Ti)", "program": "dft", "known_error": "In our tests on 74 crystals, none a known magnet or with a U, 83 quadrupole couplings lay typically 10% from the measured ones, but small ones can be far off, and in four salts with nearly degenerate d orbitals Fe's Mössbauer splittings were mostly 1.6 to 3 times too large."}, "notes": ["The gradients are for atoms at rest. Vzz is the tensor's principal value of largest size. A coupling is the size of eQVzz/h, for the isotope's tabulated quadrupole moment Q (Stone, IAEA, INDC(NDS)-0833, 2021). A site's number counts its element's sites in the structure's order.", "The gradients are those of the magnetic state, whose order, uneven filling of the orbitals or slight distortion can give a site a gradient or an asymmetry that the structure's symmetry forbids. Where it makes a site's atoms differ, the largest is given. An NQR line leaves out the hyperfine field of that order, which would split it.", "The remaining notes are on the crystal's structure and ground state.", "In our tests on oxides, the gap in r²SCAN with a U missed measured ones by 0.5 eV on average, and was about as often too wide as too narrow.", "r²SCAN+U can choose the wrong magnetic order, or give one to a crystal that really has none."], "structure": {"cell": {"a": 10.612, "c": 13}, "sites": [["Sr", "3a", 0, 0, -0.0009], ["Ca", "3a", 0, 0, 0.4959], ["Ca", "9b", 0.1653, 0.8347, 0.3307], ["Ca", "9b", 0.1678, 0.8322, 0.8321], ["Mn", "3a", 0, 0, 0.2489], ["Mn", "9b", 0.1662, 0.8338, 0.581], ["Mn", "9b", 0.1672, 0.8328, 0.0817], ["Ti", "3a", 0, 0, 0.7467], ["O", "9b", 0.0843, 0.9157, 0.1669], ["O", "9b", 0.0845, 0.9155, 0.6628], ["O", "9b", 0.2479, 0.7521, 0.4981], ["O", "9b", 0.2504, 0.7496, 0.9986], ["O", "18c", 0.0004, 0.2532, 0.9983], ["O", "18c", 0.0844, 0.4174, 0.1646]], "relaxed_in": "r²SCAN+U (U = 1.7 eV on Mn and 1.4 eV on Ti)", "starting_structure": "a calculated one from the Materials Project"}, "values": {"sites": {"Sr": {"Vzz_1e21_V_per_m2": 0.18, "asymmetry": 0.0, "isotope": "87Sr", "quadrupole_coupling_size_MHz": 1.33, "highest_NQR_line_MHz": 0.222}, "Ca1": {"Vzz_1e21_V_per_m2": 0.139, "asymmetry": 0.0, "isotope": "43Ca", "quadrupole_coupling_size_MHz": 0.137, "highest_NQR_line_MHz": 0.029}, "Ca2": {"Vzz_1e21_V_per_m2": 0.31, "asymmetry": 0.54, "isotope": "43Ca", "quadrupole_coupling_size_MHz": 0.306, "highest_NQR_line_MHz": 0.064}, "Ca3": {"Vzz_1e21_V_per_m2": 0.151, "asymmetry": 0.51, "isotope": "43Ca", "quadrupole_coupling_size_MHz": 0.149, "highest_NQR_line_MHz": 0.031}, "Mn1": {"Vzz_1e21_V_per_m2": 0.069, "asymmetry": 0.0, "Vzz_axis": "along c", "isotope": "55Mn", "quadrupole_coupling_size_MHz": 0.554, "highest_NQR_line_MHz": 0.166}, "Mn2": {"Vzz_1e21_V_per_m2": -4.41, "asymmetry": 0.01, "Vzz_axis": "towards a neighbouring O", "isotope": "55Mn", "quadrupole_coupling_size_MHz": 35.2, "highest_NQR_line_MHz": 10.5}, "Mn3": {"Vzz_1e21_V_per_m2": 0.74, "asymmetry": 0.08, "Vzz_axis": "towards a neighbouring O", "isotope": "55Mn", "quadrupole_coupling_size_MHz": 5.93, "highest_NQR_line_MHz": 1.78}, "Ti": {"Vzz_1e21_V_per_m2": 0.126, "asymmetry": 0.0, "isotope": "49Ti", "quadrupole_coupling_size_MHz": 0.755, "highest_NQR_line_MHz": 0.162}, "O1": {"Vzz_1e21_V_per_m2": 11.6, "asymmetry": 0.05, "isotope": "17O", "quadrupole_coupling_size_MHz": 7.17, "highest_NQR_line_MHz": 2.15}, "O2": {"Vzz_1e21_V_per_m2": 6.22, "asymmetry": 0.02, "isotope": "17O", "quadrupole_coupling_size_MHz": 3.85, "highest_NQR_line_MHz": 1.15}, "O3": {"Vzz_1e21_V_per_m2": 6.31, "asymmetry": 0.09, "isotope": "17O", "quadrupole_coupling_size_MHz": 3.9, "highest_NQR_line_MHz": 1.17}, "O4": {"Vzz_1e21_V_per_m2": 11.7, "asymmetry": 0.01, "isotope": "17O", "quadrupole_coupling_size_MHz": 7.24, "highest_NQR_line_MHz": 2.17}, "O5": {"Vzz_1e21_V_per_m2": 11.5, "asymmetry": 0.06, "isotope": "17O", "quadrupole_coupling_size_MHz": 7.13, "highest_NQR_line_MHz": 2.14}, "O6": {"Vzz_1e21_V_per_m2": 11.6, "asymmetry": 0.04, "isotope": "17O", "quadrupole_coupling_size_MHz": 7.19, "highest_NQR_line_MHz": 2.16}}}, "ground_state": {"method": "r²SCAN+U", "program": "dft", "energy_above_hull_meV_per_atom": 59, "magnetic_order": "ferrimagnetic"}, "notes_on_the_results": {"notes": ["By Löwdin's projections, Mn1's d orbitals hold 4.99 electrons, and dxy + dx²−y² − (dxz + dyz)/2 − dz² is −0.01, with z along the axis of Vzz; Mn2's d orbitals hold 4.98 electrons, and dxy + dx²−y² − (dxz + dyz)/2 − dz² is −0.04, with z along the axis of Vzz; Mn3's d orbitals hold 4.98 electrons, and dxy + dx²−y² − (dxz + dyz)/2 − dz² is +0.01, with z along the axis of Vzz. These counts move charge from anions to cations, so they compare only between sites with like neighbours, and to about 0.03 electron. A positive imbalance makes Vzz more positive, but uneven p orbitals, which aren't counted, often outweigh it."]}, "run_times": {"this_property": ["r²SCAN+U single point with electric field gradients (40 atoms, 108 k-points, spin-polarised): 95 s on 16 vCPUs (Intel Xeon).", "r²SCAN+U single point (40 atoms, 108 k-points, spin-polarised): 50 s on 16 vCPUs (AMD EPYC).", "Together these used 39 vCPU-minutes."]}}